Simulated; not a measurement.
{"material": "amorphous SiO₂/largely crystalline HfO₂ with an oxide layer of 50% Pa and 50% Ti, at 3.6×10¹⁴ cations/cm²", "family": "thinner and thicker dipole layers between amorphous silica and largely crystalline hafnia", "design": {"dopant": "Pa", "codopant": "Ti", "share": 50, "cations": 4}, "added_cations_1e14_per_cm2": {"Pa": 1.81, "Ti": 1.81}, "method": "Learned potentials made this structure. NEP89 quenched the two films, and PET-MAD relaxed them, and then, with every mass set to 25 u, melted the middle of the stack at 5000 K, held it at 3200 K for 4.5 ps, cooled it to 1400 K in 9 ps and then to 100 K, and relaxed it. r²SCAN at 500 eV (PAW, Γ point, dipole correction) then relaxed it for up to 12 steps, towards 0.12 eV/Å. Atoms tagged 0 stayed where the potentials put them, and those tagged 2 moved as one body. The undoped stacks' and crystalline oxides' values were calculated beforehand in the DFT code, with the same PAW files. A threshold shift is the vacuum step of a blank, which is the same stack with a layer of HfO₂, less this stack's. The blank's layer has as many cations as this one. What HSE06 adds to the blank is taken from a blank with eight. No cell was tested for whether bonds still join the silica to the hafnia.", "check_against_measurements": "At this dose the method failed its check. With La, Al and Y, mean shifts from the blank were 0.165 V off, where predicting no shift gives 0.166, though the three came out in the measured order. From the stack with no layer, which wasn't the check's zero, they were 0.05 V off. The measured values were interpolated or scaled from other doses, and the other elements and quantities are unchecked at this one. No measured shift was compared for Pa. Measured with Ti alone, in other stacks: about +0.25 V for 1 nm of its oxide (Maeng et al., Applied Physics Letters 96, 082905, 2010).", "limits": "There is no silicon channel, gate metal or fixed charge, and the layer was put at the interface by hand. The potentials have no explicit long-range electrostatics. PET-MAD's energies favour large dipoles more than r²SCAN's do, so it probably exaggerates differences between layers. The slab's free faces can set its gap. The melt's height is fixed by an assumed volume for each oxide, which the added thickness mostly repeats.", "note": "This is one small glass. Its step scatters from glass to glass by 0.6 to 1.2 V, depending on the layer, so only the mean of many is a prediction. A state's shares are as the DFT code divides it among the atoms, and another division would give other shares.", "zero_of_the_shifts": "The blank only adds HfO₂ to HfO₂, which should shift nothing, yet its vacuum step lies 0.21 ± 0.05 V from that of the stack with no layer, for an unknown cause. So the zero of these shifts is unsure by about that much, and those from the blank were mostly more negative than the measured ones. This layer's mean shift is negative from the blank and positive from the stack with no layer, so the calculation doesn't show which way it moves a threshold.", "threshold_shift_of_all_cells_V": {"mean": -0.113, "standard_error": 0.058, "cells": 128, "mean_from_the_stack_with_no_layer": 0.1}, "r2SCAN": {"vacuum_step_hafnia_less_silica_eV": -1.821, "slab_gap_eV": 2.77, "highest_filled_state_shares": {"O": 0.95, "Si": 0.0, "Hf": 0.05, "Pa": 0.0, "Ti": 0.0}, "lowest_empty_state_shares": {"O": 0.11, "Si": 0.0, "Hf": 0.01, "Pa": 0.88, "Ti": 0.01}, "threshold_shift_V": 1.496, "largest_force_left_eV_per_angstrom": 0.088, "dopants": {"Pa": {"effective_coordination_number": 5.15, "oxygen_bond_angstrom": 2.152, "share_of_its_oxygens_on_Si": 0.64, "share_of_its_oxygens_on_Hf": 0.45}, "Ti": {"effective_coordination_number": 3.85, "oxygen_bond_angstrom": 1.832, "share_of_its_oxygens_on_Si": 0.62, "share_of_its_oxygens_on_Hf": 0.25}}, "Si_O_Si_bridges": 38, "oxygens_on_one_Si": 20, "O_O_bonds": 0}, "structure_from_the_learned_potentials": {"cell_angstrom": [10.5, 10.5, 28.0], "elements": "O Si O O O O Si O O O Si O O O Si O O Si O Si O Si O O O Si O Si Si O Si Si O O O O Si O O O O O Si O O O O O Si Si Si Si O O O O O O O O Si O O Si Si Si O O Si O Si O Hf O O O Hf Hf Hf O O O Hf Hf O O O Hf Hf O O Hf O O O O Hf O O Hf Hf Hf O O O O O O Hf O Hf O O O O O Hf O Hf Hf O Hf O Hf O O O O O O Hf O Hf O O O O O Hf Hf O O O O O O O O O Pa O Pa Ti O Ti O O", "tags": "1010111101100101101110101000101111011100001000010010101001000001011011002222222111221221121211111221122211222111212121212121212122112212121112111111111111111", "positions_angstrom": [[2.574, 0.806, 14.285], [9.276, 6.598, 8.816], [2.662, 7.674, 11.038], [2.996, 5.014, 5.098], [8.328, 0.047, 10.798], [9.712, 6.115, 19.222], [8.585, 4.958, 11.226], [7.658, 1.766, 15.475], [1.563, 6.036, 6.83], [7.025, 4.635, 11.331], [1.562, 8.749, 11.564], [9.256, 2.443, 7.383], [2.486, 1.594, 8.823], [0.792, 5.045, 14.709], [8.118, 1.306, 7.272], [2.11, 10.135, 10.902], [2.809, 3.311, 14.294], [5.619, 5.34, 8.37], [3.438, 1.79, 11.232], [2.236, 1.14, 10.344], [9.306, 3.674, 10.58], [3.418, 9.474, 7.353], [4.658, 10.047, 12.039], [8.483, 7.932, 8.297], [6.207, 9.622, 9.727], [4.455, 5.193, 5.801], [5.246, 6.572, 5.439], [1.819, 4.564, 6.166], [5.514, 5.224, 14.059], [4.248, 5.209, 7.459], [4.769, 1.164, 11.944], [0.376, 3.284, 10.397], [0.123, 2.365, 15.179], [8.769, 6.254, 10.281], [0.328, 7.123, 8.762], [8.245, 8.034, 12.711], [8.552, 7.929, 15.997], [0.972, 3.824, 11.896], [0.644, 3.569, 8.67], [4.739, 2.2, 7.516], [10.146, 8.079, 6.388], [4.772, 8.794, 6.777], [8.325, 6.637, 13.493], [6.522, 4.073, 7.85], [7.016, 1.912, 6.238], [3.622, 9.763, 8.955], [6.17, 6.789, 7.897], [2.259, 7.32, 15.775], [5.922, 2.996, 6.759], [5.887, 7.631, 6.524], [6.98, 0.51, 10.055], [8.675, 8.676, 6.872], [4.294, 1.749, 16.083], [8.685, 10.321, 6.92], [1.578, 8.767, 13.167], [0.257, 4.085, 6.063], [2.465, 3.141, 6.687], [9.082, 5.434, 12.698], [2.119, 8.528, 7.206], [7.323, 1.287, 8.687], [10.026, 3.853, 7.516], [3.101, 0.407, 6.62], [5.366, 3.873, 5.499], [5.676, 5.53, 11.322], [0.922, 7.451, 7.269], [3.918, 7.41, 15.587], [6.079, 1.474, 11.025], [9.201, 5.213, 7.917], [3.669, 1.94, 14.542], [5.042, 5.251, 9.858], [3.167, 1.871, 7.368], [7.318, 8.254, 6.034], [9.793, 2.575, 21.372], [8.438, 9.579, 22.832], [3.187, 6.075, 22.842], [8.438, 6.074, 22.834], [9.806, 6.074, 21.365], [7.136, 4.322, 22.471], [9.806, 9.576, 21.363], [1.768, 3.85, 17.35], [0.442, 9.908, 15.752], [9.431, 0.818, 17.311], [1.891, 7.825, 22.472], [7.143, 7.826, 22.463], [7.114, 9.328, 18.699], [8.379, 0.839, 20.882], [5.988, 2.577, 22.9], [2.234, 9.495, 14.844], [3.243, 8.022, 18.706], [3.13, 4.317, 20.891], [1.595, 1.254, 18.032], [1.883, 0.827, 22.479], [7.141, 6.121, 19.178], [1.416, 8.547, 18.854], [9.751, 7.923, 17.154], [0.013, 8.64, 11.129], [0.662, 9.947, 17.759], [0.736, 2.575, 22.901], [5.658, 4.323, 21.087], [0.202, 2.571, 17.268], [3.237, 4.362, 18.675], [4.554, 6.075, 21.369], [0.41, 4.323, 21.089], [5.998, 6.08, 22.892], [4.107, 8.716, 14.725], [7.112, 4.182, 17.453], [3.142, 7.827, 20.888], [5.657, 0.829, 21.087], [4.541, 2.576, 21.378], [9.45, 2.686, 19.104], [3.869, 0.811, 18.078], [4.419, 6.107, 19.246], [5.999, 9.574, 22.893], [3.965, 2.526, 19.172], [5.668, 7.827, 21.075], [4.312, 9.69, 19.222], [7.136, 0.828, 22.471], [4.537, 7.472, 17.1], [4.553, 9.577, 21.371], [9.211, 0.577, 15.125], [3.179, 2.578, 22.86], [8.378, 7.804, 18.817], [8.38, 4.316, 20.883], [5.844, 5.927, 17.679], [0.746, 6.079, 22.896], [5.834, 7.128, 11.386], [3.187, 9.578, 22.843], [6.184, 1.335, 18.001], [0.41, 0.83, 21.088], [3.128, 0.839, 20.893], [6.208, 2.7, 16.359], [7.394, 7.187, 16.881], [1.885, 4.322, 22.478], [8.43, 2.577, 22.851], [5.868, 3.882, 14.81], [0.42, 7.826, 21.079], [4.62, 4.385, 17.298], [8.393, 7.827, 20.878], [7.937, 0.56, 18.772], [8.538, 4.53, 18.806], [9.578, 9.629, 19.244], [0.746, 9.572, 22.895], [9.57, 0.133, 13.246], [2.83, 9.748, 17.08], [0.738, 1.728, 10.58], [8.175, 9.376, 15.491], [4.829, 5.02, 12.597], [9.77, 4.449, 17.114], [2.087, 6.146, 18.268], [4.536, 8.6, 10.499], [4.861, 1.783, 13.443], [0.792, 5.92, 16.661], [9.138, 9.46, 11.972], [9.153, 6.896, 14.89], [1.085, 3.546, 13.811], [4.503, 6.042, 15.016], [6.847, 6.15, 13.922]]}, "structure_after_r2SCAN": {"cell_angstrom": [10.5, 10.5, 28.0], "elements": "O Si O O O O Si O O O Si O O O Si O O Si O Si O Si O O O Si O Si Si O Si Si O O O O Si O O O O O Si O O O O O Si Si Si Si O O O O O O O O Si O O Si Si Si O O Si O Si O Hf O O O Hf Hf Hf O O O Hf Hf O O O Hf Hf O O Hf O O O O Hf O O Hf Hf Hf O O O O O O Hf O Hf O O O O O Hf O Hf Hf O Hf O Hf O O O O O O Hf O Hf O O O O O Hf Hf O O O O O O O O O Pa O Pa Ti O Ti O O", "tags": "1010111101100101101110101000101111011100001000010010101001000001011011002222222111221221121211111221122211222111212121212121212122112212121112111111111111111", "positions_angstrom": [[2.734, 1.126, 14.238], [9.276, 6.598, 8.816], [2.71, 7.815, 11.17], [2.996, 5.014, 5.098], [8.389, 0.182, 10.778], [9.93, 6.513, 19.056], [8.61, 5.037, 11.281], [7.832, 2.178, 15.421], [1.563, 6.036, 6.83], [7.048, 4.724, 11.398], [1.595, 8.914, 11.608], [9.256, 2.443, 7.383], [2.486, 1.594, 8.823], [0.991, 5.413, 14.74], [8.118, 1.306, 7.272], [2.256, 10.274, 10.975], [2.953, 3.632, 14.271], [5.619, 5.34, 8.37], [3.532, 1.974, 11.193], [2.308, 1.275, 10.378], [9.351, 3.743, 10.673], [3.418, 9.474, 7.353], [4.736, 10.279, 12.1], [8.483, 7.932, 8.297], [6.19, 9.746, 9.825], [4.455, 5.193, 5.801], [5.246, 6.572, 5.439], [1.819, 4.564, 6.166], [5.517, 5.486, 13.998], [4.248, 5.209, 7.459], [4.859, 1.386, 11.944], [0.427, 3.404, 10.424], [0.285, 2.734, 15.081], [8.782, 6.294, 10.291], [0.328, 7.123, 8.762], [8.304, 8.235, 12.642], [8.657, 8.306, 15.881], [1.064, 4.061, 11.858], [0.644, 3.569, 8.67], [4.739, 2.2, 7.516], [10.146, 8.079, 6.388], [4.772, 8.794, 6.777], [8.346, 6.854, 13.456], [6.522, 4.073, 7.85], [7.016, 1.912, 6.238], [3.622, 9.763, 8.955], [6.17, 6.789, 7.897], [2.351, 7.695, 15.752], [5.922, 2.996, 6.759], [5.887, 7.631, 6.524], [7.008, 0.616, 10.092], [8.675, 8.676, 6.872], [4.442, 2.086, 16.06], [8.685, 10.321, 6.92], [1.518, 9.012, 13.207], [0.257, 4.085, 6.063], [2.465, 3.141, 6.687], [9.095, 5.596, 12.736], [2.119, 8.528, 7.206], [7.323, 1.287, 8.687], [10.026, 3.853, 7.516], [3.101, 0.407, 6.62], [5.366, 3.873, 5.499], [5.7, 5.606, 11.263], [0.922, 7.451, 7.269], [3.997, 7.712, 15.486], [6.176, 1.654, 11.031], [9.201, 5.213, 7.917], [3.823, 2.268, 14.512], [5.055, 5.183, 9.852], [3.167, 1.871, 7.368], [7.318, 8.254, 6.034], [9.996, 2.995, 21.262], [8.641, 9.999, 22.722], [3.39, 6.495, 22.732], [8.64, 6.494, 22.724], [10.008, 6.494, 21.255], [7.339, 4.742, 22.361], [10.008, 9.996, 21.253], [1.885, 4.256, 17.34], [0.567, 10.299, 15.648], [9.619, 1.211, 17.207], [2.094, 8.244, 22.362], [7.345, 8.245, 22.353], [7.31, 9.767, 18.636], [8.582, 1.259, 20.772], [6.191, 2.997, 22.79], [2.35, 9.822, 14.774], [3.398, 8.402, 18.581], [3.332, 4.737, 20.781], [1.762, 1.623, 17.953], [2.086, 1.247, 22.369], [7.349, 6.533, 19.093], [1.544, 8.836, 18.675], [9.884, 8.313, 17.013], [0.087, 8.835, 11.06], [0.811, 10.303, 17.639], [0.938, 2.995, 22.791], [5.861, 4.743, 20.977], [0.359, 2.956, 17.181], [3.426, 4.76, 18.588], [4.756, 6.495, 21.259], [0.612, 4.742, 20.979], [6.2, 6.5, 22.782], [4.196, 8.994, 14.59], [7.293, 4.63, 17.329], [3.345, 8.247, 20.778], [5.86, 1.249, 20.977], [4.744, 2.996, 21.268], [9.633, 3.084, 19.0], [3.91, 1.206, 18.018], [4.627, 6.513, 19.152], [6.202, 9.994, 22.783], [4.148, 2.925, 19.074], [5.871, 8.247, 20.965], [4.46, 10.088, 19.104], [7.339, 1.248, 22.361], [4.678, 7.82, 16.967], [4.756, 9.997, 21.261], [9.351, 0.956, 15.015], [3.382, 2.998, 22.75], [8.538, 8.235, 18.711], [8.583, 4.736, 20.773], [6.023, 6.328, 17.606], [0.949, 6.499, 22.786], [5.858, 7.201, 11.183], [3.39, 9.998, 22.733], [6.46, 1.823, 17.993], [0.612, 1.249, 20.978], [3.331, 1.259, 20.783], [6.378, 3.083, 16.332], [7.499, 7.633, 16.81], [2.087, 4.742, 22.368], [8.632, 2.997, 22.741], [5.902, 4.157, 14.748], [0.623, 8.246, 20.969], [4.809, 4.77, 17.226], [8.596, 8.247, 20.768], [8.148, 1.0, 18.69], [8.713, 4.94, 18.696], [9.789, 10.026, 19.141], [0.948, 9.992, 22.785], [9.669, 0.425, 13.158], [2.947, 10.111, 16.973], [0.827, 1.863, 10.678], [8.313, 9.761, 15.379], [4.82, 5.232, 12.558], [9.911, 4.81, 17.0], [2.328, 6.519, 18.166], [4.535, 8.796, 10.613], [4.993, 2.082, 13.401], [0.895, 6.33, 16.686], [9.239, 9.663, 11.959], [9.186, 7.18, 14.833], [1.23, 3.915, 13.793], [4.473, 6.312, 14.909], [6.842, 6.434, 13.874]]}, "run_times": ["melt and quench of 2 cells with the learned potential PET-MAD, 64 runs (157 atoms): 2,881 to 5,072 s each on 4 vCPUs (AMD EPYC, Intel Xeon).", "r²SCAN relaxation, 128 runs (157 atoms): 194 to 1,286 s each on 16 vCPUs (AMD EPYC, Intel Xeon).", "HSE06 single point, 4 runs (157 atoms): 409 to 692 s each on 16 vCPUs (AMD EPYC)."]}